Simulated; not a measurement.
{"formula": "Ba3Pt4In2", "space_group": "C2/m", "property": "electric field gradients and quadrupole couplings", "method": {"name": "r²SCAN", "program": "dft", "known_error": "These runs use's own PAW data, which differ from the ground state's."}, "notes": ["The gradients are for atoms at rest. Vzz is the tensor's principal value of largest size. A coupling is the size of eQVzz/h, for the isotope's tabulated quadrupole moment Q (Stone, IAEA, INDC(NDS)-0833, 2021). A site's number counts its element's sites in the structure's order.", "Spin–orbit coupling is left out, which can move the gradients at and beside Pt and In. In our tests it moved some heavy elements' by next to nothing, and Bi's in Bi₂Se₃ by over half."], "caution": "Some of these results are doubtful; see the notes after them.", "values": {"sites": {"Ba1": {"Vzz_1e21_V_per_m2": -9.72, "asymmetry": 0.68, "isotope": "137Ba", "quadrupole_coupling_size_MHz": 55.5, "highest_NQR_line_MHz": 29.8}, "Ba2": {"Vzz_1e21_V_per_m2": 8.21, "asymmetry": 0.24, "isotope": "137Ba", "quadrupole_coupling_size_MHz": 46.8, "highest_NQR_line_MHz": 23.6}, "Pt1": {"Vzz_1e21_V_per_m2": -17.1, "asymmetry": 0.8, "Vzz_axis": "towards a neighbouring Pt"}, "Pt2": {"Vzz_1e21_V_per_m2": 25.0, "asymmetry": 0.22, "Vzz_axis": "at 73° to its shortest bond (to In)"}, "In": {"Vzz_1e21_V_per_m2": -7.28, "asymmetry": 0.9, "isotope": "115In", "quadrupole_coupling_size_MHz": 136, "highest_NQR_line_MHz": 21.1}}}, "structure": {"cell": {"a": 12.278, "b": 4.534, "c": 9.229, "beta": 110.67}, "sites": [["Ba", "2a", 0, 0, 0], ["Ba", "4i", 0.3754, 0, 0.2903], ["Pt", "4i", 0.0901, 0, 0.4376], ["Pt", "4i", 0.2834, 0, 0.926], ["In", "4i", 0.3219, 0, 0.6524]], "relaxed_in": "r²SCAN", "starting_structure": "a calculated one from the Alexandria database"}, "ground_state": {"method": "r²SCAN", "program": "dft", "energy_above_hull_meV_per_atom": 55, "magnetic_order": "none"}, "notes_on_the_results": {"notes": ["By Löwdin's projections in the DFT code, Pt1's d orbitals hold 9.16 electrons, and dxy + dx²−y² − (dxz + dyz)/2 − dz² is +0.01, with z along the axis of Vzz; Pt2's d orbitals hold 9.18 electrons, and dxy + dx²−y² − (dxz + dyz)/2 − dz² is −0.03, with z along the axis of Vzz. These counts move charge from anions to cations, so they compare only between sites with like neighbours, and to about 0.03 electron. A positive imbalance makes Vzz more positive, but uneven p orbitals, which aren't counted, often outweigh it.", "The gradient at Pt1 and Pt2 is what is left of large parts that cancel.", "At Ba1, Ba2 and In, a coarser mesh of k-points may change the gradient by up to a quarter, or by 0.04 × 10²¹ V/m² where it is small.", "We haven't compared a gradient at Pt1 and Pt2 with measurement, so the known error doesn't cover it.", "Where the asymmetry is near 1, Vzz's sign and axis say little."]}, "run_times": {"this_property": ["r²SCAN single point with electric field gradients (9 atoms, 1,728 k-points): 39 s on 16 vCPUs (Intel Xeon).", "r²SCAN single point with electric field gradients on a coarser k-mesh as a check (9 atoms, 800 k-points): 46 s on 4 vCPUs (Intel Xeon).", "r²SCAN single point (9 atoms, 480 k-points): 21 s on 16 vCPUs (AMD EPYC).", "Together these used 19 vCPU-minutes."]}}